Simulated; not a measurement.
{"formula": "Hf2S", "space_group": "P-3m1", "property": "optical response and colour of a metal", "method": {"name": "r²SCAN", "program": "dft", "known_error": "In our tests on 21 metals, its reflectance near 633 nm missed the measured one by 4 percentage points in the median, but by 19 to 28 in copper, TiN and AuAl₂, and in an earlier test by 38 in VN."}, "notes": ["The spectrum is that of independent particles, without local fields or spin–orbit coupling. The free electrons' damping isn't calculated, but taken as 0.1 eV. The transitions between bands are smeared by 0.1 eV, and their lifetimes, which would smooth peaks and dips, are left out.", "A reflectance is a flat surface's at normal incidence, and the colour is that of its mirror reflection in daylight. They and ε are means over polarisations. The film is free-standing and has that mean ε, and the sunlight is AM1.5G. The sphere is far smaller than the wavelength, and a value for a range is a mean over photon energy. The dip is the lowest clear local minimum from 390 to 750 nm, and its place is only rough.", "The lowest plasmon is taken as the first energy at which ε₁ rises through zero with an ε₂ under 2, or under 5 if that zero is sharp. The strongest peak of energy loss can lie far higher. Over 8 eV ε₁ often grazes zero, so the plasmon can be many eV wide, and another zero could have counted. Its energy hasn't been tested against measurement."], "caution": "The crystal's structure or ground state is in some doubt; see the notes after the results.", "structure": {"cell": {"a": 3.429, "c": 5.688}, "sites": [["Hf", "2d", "1/3", "2/3", 0.294], ["S", "1a", 0, 0, 0]], "relaxed_in": "r²SCAN", "starting_structure": "a calculated one from the Alexandria database"}, "values": {"unscreened_plasma_energy_of_free_electrons_eV": 3.49, "least_unscreened_plasma_energy_over_polarisations_eV": 3.02, "polarisation_of_plasmon_and_onset": "along c", "lowest_plasmon_eV": 20.13, "interband_onset_eV": null, "reflectance_percent": {"450 nm": 51, "550 nm": 50, "633 nm": 47, "650 nm": 47}, "permittivity_at_633_nm": {"ε1": 6.8, "ε2": 17}, "dip_in_reflectance": {"wavelength_nm": 420, "reflectance_percent": 45}, "interband_ε2": {"0.5 eV": 20, "0.75 eV": 22, "1 eV": 22, "1.25 eV": 22, "1.5 eV": 21, "2 eV": 17, "3 eV": 14, "5 eV": 9.7}, "colour_CIELAB": {"L*": 76, "a*": -5, "b*": -1, "C*": 5}, "sunlight_absorbed_by_an_opaque_piece_percent": 49, "daylight_through_a_10_nm_film_percent": 22, "width_of_hyperbolic_range_eV": 0.0, "absorption_of_a_small_sphere_in_water_um2_per_um3": {"400 to 700 nm": 13, "700 to 1350 nm": 5.0}, "mean_interband_ε2_from_800_to_2500_nm": 22}, "ground_state": {"method": "r²SCAN", "program": "dft", "energy_above_hull_meV_per_atom": 30, "magnetic_order": "none"}, "notes_on_the_results": {"notes": ["The free electrons' plasma energy is 3.49 eV (3.0 across c and 4.3 along c). The plasmon is given for light polarised along c, where the crystal conducts best. That polarisation's ε₁ first rises through zero at 0.81 eV, but with an ε₂ of 22 that is too damped to count as a plasmon. The lowest zero that is sharp, or has little loss, is the plasmon at 20.13 eV.", "Up to 8 eV, the mean ε₂ of the transitions between bands has local peaks of 23 at 1.0 eV, 24 at 2.4 eV and 11 at 4.7 eV. For light polarised along c, the ε₂ of the transitions between bands is already over 1 at 0.3 eV, the lowest energy that is looked at, so no onset is given. A clear window, in which it stays under 1 just above the plasmon, is looked for only where the plasmon lies under 5 eV.", "At 633 nm, depending on the polarisation, it reflects 48% across c and 44% along c, a contrast of 4 points.", "The absorption of a small sphere of it in water has no strong, clear peak between 0.5 and 5 eV, but rises to 47 μm² per μm³ by 5 eV. The sphere's plasmon needs ε₁ near −3.5 and a small ε₂.", "From 5.24 eV to 6.38 eV, ε₁ is negative for one polarisation and positive for another, and that is the widest of several such stretches. But to count as hyperbolic it has to be larger in size than ε₂ in both, and no such range is 0.05 eV wide. Within that stretch it comes nearest at 5.80 eV, where ε is 1.2 + 7.4i across c and −2.2 + 11i along c.", "The remaining notes are on the crystal's structure and ground state.", "The crystal lies 30 meV per atom above another structure of this formula, one from the Materials Project in space group P6_3/mmc."]}, "run_times": {"this_property": ["r²SCAN single point with independent-particle optics (3 atoms, 1,352 k-points, 28 empty bands): 16 min on 4 vCPUs (AMD EPYC)."]}}